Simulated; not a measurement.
{"formula": "Ag6MnCl12", "space_group": "R-3", "property": "magnetic ordering temperature, exchange couplings and magnons", "method": {"name": "r²SCAN linear response, with a classical Monte Carlo", "program": "The DFT code and UppASD 6.0.2"}, "notes": ["The spins are turned slightly, with all the electrons free to relax, and the energy is mapped on E = −Σ J e·e over pairs of unit vectors, so a positive J favours parallel spins.", "The response leaves out the U with which the crystal was relaxed.", "The Curie–Weiss temperature is much rougher than an ordering temperature, and can have the wrong sign where couplings compete.", "A coupling's neighbours are the number of such pairs that an atom of its first site has, on average.", "An element's sites are numbered as they come in the structure.", "The remaining notes are on the crystal's structure and ground state.", "r²SCAN+U+rVV10 can choose the wrong magnetic order, or give one to a crystal that really has none."], "caution": "Some of these results are doubtful; see the notes after them.", "values": {"curie_temperature_K": 214, "mean_field_temperature_K": 274, "curie_weiss_temperature_K": 274, "model_keeps_the_order": true, "magnon_bandwidth_meV": 54, "mean_spins_by_hirshfeld_partitioning_μB": {"Mn": 3.98}, "chief_couplings": [{"pair": "Mn–Mn", "distance_Å": 7.59, "neighbours": 6, "J_meV": 8.9}, {"pair": "Mn–Mn", "distance_Å": 10.17, "neighbours": 6, "J_meV": 2.4}, {"pair": "Mn–Mn", "distance_Å": 11.26, "neighbours": 6, "J_meV": 0.39}]}, "structure": {"cell": {"a": 11.263, "c": 11.739}, "sites": [["Ag", "18f", 0.0321, 0.2644, 0.6642], ["Mn", "3a", 0, 0, 0], ["Cl", "18f", 0.0093, 0.1971, 0.3806], ["Cl", "18f", 0.0014, 0.1777, 0.8811]], "relaxed_in": "r²SCAN+U+rVV10 (U = 1.7 eV on Mn)", "starting_structure": "a calculated one from the Alexandria database"}, "ground_state": {"method": "r²SCAN+U+rVV10", "program": "dft", "energy_above_hull_meV_per_atom": 29, "magnetic_order": "ferromagnetic"}, "notes_on_the_results": {"notes": ["An oxide or a halide without a gap is often a false metal, whose couplings can be far from the real crystal's.", "In this calculation it is a metal. The moments on Ag (0.22 μB) and Cl1 (0.18 μB) count as induced, and not as spins. Induced moments are by Hirshfeld's partitioning. The spins of Mn are given the atoms' own moments, by Hirshfeld's partitioning, since the DFT code's figure for the moment that turns with each is much smaller, or of the other sign. The magnons depend on that choice, and are rough.", "All of one atom's couplings add up to: Mn +70.9 meV. The model fades them out between 12 and 24 Å, and each sum is of the faded ones, though the chief couplings are given whole.", "In the model this order is stable against every small turn, so no spiral, canting or other order lies lower.", "The magnons are from linear spin-wave theory without anisotropy, and the stiffness D of ħω = Dq² is 1360 meV Å², the geometric mean of three principal values that run from 1300 to 1600. That is an exchange stiffness A of 1.5 pJ/m. The stiffness is for the crystal's own net moment, which is 0.30 times the sum of the model's spins. With the two so far apart, neither stiffness is given as a value. The higher magnons would be broadened by the electrons' spin flips.", "The response is on a k-mesh of 250 points, with a smearing of 0.1 eV.", "A metal's distant couplings converge slowly. In our test on 142 metals of up to 16 atoms, by the force theorem, a k-mesh 1.5 times as fine, with the couplings faded out by 36 Å, changed the mean-field temperature by a median 1%. It changed those stiffnesses and magnon speeds that we would give as values by a median 3%, and one in ten by over 14%, and it reversed the order's stability against small turns in 9 of the metals.", "The remaining notes are on the crystal's structure and ground state.", "The crystal's relaxation moved far from the starting structure.", "The crystal's strongest bonds, judged by their lengths, formed layers before its relaxation, and now form a three-dimensional network.", "The crystal comes out as a metal with its U, which suits insulators: a U favours moments, and an order of charges or orbitals that would open a gap can be missed."]}, "run_times": {"this_property": ["r²SCAN single point (19 atoms, 54 k-points, spin-polarised, light settings): 12 s on 16 vCPUs (AMD EPYC).", "r²SCAN single point with exchange couplings (19 atoms, 250 k-points, spin-polarised): 17 min on 8 vCPUs (Intel Xeon).", "UppASD, classical Heisenberg Monte Carlo temperature scan with the model's ground state and spin waves (1 spin and 71 couplings per cell, supercells of some thousands of spins): 91 s on 2 vCPUs (AMD EPYC).", "Together these used 2.4 vCPU-hours."]}}